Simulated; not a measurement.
{"formula": "Al(OH)2At·2H2O", "space_group": "C2/c", "property": "refractive index and optical absorption", "method": {"name": "r²SCAN+rVV10 by independent particles, moved to HSE06's gap, without excitons, local fields, phonons or spin–orbit coupling", "program": "dft", "known_error": "In our tests on 54 crystals with direct gaps over 1.2 eV, it missed the refractive index measured below the gap by 3% on average, while Abbe numbers were about a quarter too high, and absorption near the edge was often only half the measured."}, "notes": ["Local fields would lower the index and the absorption most for light polarised perpendicular to its chains. If p, d or f levels of At form a band edge, spin–orbit coupling mixes them, which can shrink the spread between polarisations.", "The onsets share the error of HSE06's gap. We have no test against measurement on compounds of Po or At, and in our tests on 56 of Tl, Pb or Bi, HSE06 without spin–orbit coupling missed the measured gap by 0.5 eV on average, and was usually too wide.", "The remaining notes are on the crystal's structure and ground state.", "Nearly all the compounds of At from which the hull is built are copies of like elements' compounds, so a missing competing phase is likelier than usual.", "Spin–orbit coupling, left out unless a result names it, is strong in At. In our r²SCAN tests it raised four astatides' formation energies by 0.2 eV per At atom, lowered KAtF₄'s by as much, and narrowed the astatides' gaps by up to 0.9 eV.", "The gap in r²SCAN+rVV10 is typically 20 to 30% too narrow, by our tests.", "With spin–orbit coupling a gap in r²SCAN+rVV10 is usually too narrow, so it needn't be nearer the real one than the gap without."], "caution": "Some of these results are doubtful; see the notes after them.", "structure": {"cell": {"a": 9.721, "b": 13.589, "c": 5.179, "beta": 121.34}, "sites": [["Al", "4e", 0, 0.0484, 0.25], ["O", "8f", 0.119, 0.0392, 0.6668], ["O", "8f", 0.1364, 0.1588, 0.2749], ["H", "8f", 0.0894, 0.2109, 0.1211], ["H", "8f", 0.2182, 0.0719, 0.8081], ["H", "8f", 0.2412, 0.1443, 0.3007], ["At", "4e", 0, 0.6439, 0.25]], "relaxed_in": "r²SCAN+rVV10", "starting_structure": "a guess, made by putting other elements into another crystal's structure, with its cell estimated from like compounds, by learned potentials and a fit to DFT's volumes"}, "values": {"refractive_index_at_long_wavelengths": 1.72, "electronic_permittivity": 2.97, "refractive_index_at_589_nm": 1.76, "refractive_index_at_589_nm_by_polarisation": {"along b": 1.74, "at 5° from c": 1.74, "nearly perpendicular to the bc plane": 1.8}, "birefringence_at_long_wavelengths": 0.061, "birefringence_at_589_nm": 0.064, "abbe_number": 29, "onset_of_direct_absorption_at_1_per_μm_eV": 4.64, "onset_above_band_gap_eV": 0.07, "onset_of_direct_absorption_at_10_per_μm_eV": 5.33, "direct_absorption_at_589_nm_per_μm": 0, "efficiency_of_an_ideal_solar_cell_0.5_μm_thick_by_direct_absorption_percent": 0.0}, "ground_state": {"method": "r²SCAN+rVV10", "program": "dft", "energy_above_hull_meV_per_atom": 0, "magnetic_order": "none"}, "notes_on_the_results": {"notes": ["Every transition is moved up by 0.58 eV, which makes the least direct gap 4.59 eV, as in HSE06. The band gap in HSE06 is 4.57 eV, and without phonons nothing is absorbed between the two.", "The transition across r²SCAN+rVV10's least direct gap, at Γ, is allowed: its Kane energy 2|p|²/m is 2.23 eV, as a mean over polarisations. Another strong transition lies only 0.05 eV higher, and isn't counted.", "Some polarisation reaches 1 per μm at 4.60 eV, and at 4.98 eV all of them do, a spread of 0.38 eV. The first polarisation lies along b and the last nearly perpendicular to the bc plane, 90° apart.", "Up to 12 eV, the mean ε₂, smoothed by 0.1 eV, has a peak of 5.2 at 8.0 eV.", "Spin–orbit coupling, which is left out, narrows the least direct gap by 0.80 eV, and may move the onsets by as much."]}, "run_times": {"this_property": ["HSE06 single point with band energies (24 atoms, 24 k-points, bands at 5 k-points): 17 s on 16 vCPUs (AMD EPYC).", "r²SCAN+rVV10 single point with independent-particle optics, 2 runs (24 atoms, 60 k-points): 41 s (1 k-point for the optics, 40 empty bands) and 99 s (66 empty bands, k·p interpolation between the k-points) on 16 vCPUs.", "Together these used 42 vCPU-minutes."]}}